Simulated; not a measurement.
{"material": "Fe(110) on Ta₂C(0001) (anti-CdI₂ structure)", "family": "metal films on conducting carbides and nitrides", "design": {"metal": "Fe(110)", "substrate": "Ta2C(0001)"}, "interface": "Fe(110) on Ta₂C(0001) (anti-CdI₂ structure)", "metal_structure": "bcc", "model": "A clean film on a clean face, at 0 K. It is strained to a common cell with at least six of its atoms to a layer, and never to a smaller one or a multiple of that, even where the two lattices match, so it usually meets the face at many different sites. The work of adhesion is the work to part them, or twice the metal's surface energy if that is less. The contact angle follows from it by the Young–Dupré equation.", "method": "r²SCAN+rVV10 with PAW at 450 eV, in the DFT code. The learned potential PET-MAD searched for the face's reconstruction and the film's placing, and DFT relaxed the lowest that it found, with the ceramic's lower half held and the film's outer layers rigid. There is no dipole correction. Each material's crystal and surface energy, and an insulator's band edges, were calculated once beforehand, and aren't among this design's timed runs.", "check_against_measurements": {"summary": "The work of adhesion was compared with published wetting, mostly read at second hand (Samsonov 1980, Xiao 1996, Nicholas 1998, Frage 2002, and others). Nearly all is of liquid drops, whose works were divided by 0.78, the median ratio of the liquids' measured tensions to the calculated surface energies. Only six pairs on these crystals were scored, too few for a verdict. Changes between Ag, Cu, Co and Ni on TiN were 0.89 J/m² off, against 1.68 for predicting none. The one change of substrate was 2.7 J/m² off, against a single doubtful angle for Co on ZrN, so the least change is supported only for a change of metal. On TiN and TiC, Ag, Cu, Co and Sn came out 0.5 to 1.2 J/m² too high. Pairs that reacted in the laboratory or were disputed were left out, though some are allowed here, such as Co on TiC. The angle was not scored, and the height is unchecked. Those six are all on the rock salt structure. Two that were found later, Cu on Mo₂C and Ag on Ti₂SnC, were missed by 0.1 and 0.2 J/m². The second was calculated to wet fully, so its value is just twice silver's surface energy. The other structures are unchecked, as are films of Sb, Bi and compounds.", "properties": {"work of adhesion": {"bar": "missed, with an error in a change of 1.30 J/m² where at most 0.45 was allowed, on 4 independent changes where 8 were needed", "least_change_taken_as_resolved": "1.5 J/m²"}}}, "warnings": ["PET-MAD has no spin and distorts iron films, so this placing is little better than random. A defect left in the film can lower the work by about 0.25 J/m².", "The pair was screened for reactions by a potential with no spin, which can miss this metal's."], "work_of_adhesion_J_per_m2": 5.42, "work_to_part_J_per_m2": 5.42, "work_to_part_before_sides_relax_J_per_m2": 5.6, "work_to_part_by_PET_MAD_J_per_m2": 5.76, "given_back_as_sides_relax_J_per_m2": {"film": 0.12, "ceramic": 0.05}, "contact_angle_degrees": 25, "metal_surface_energy_J_per_m2": 2.84, "ceramic_surface_energy_mean_of_both_faces_J_per_m2": 3.41, "first_layer_above_highest_ceramic_atom_angstrom": 2.23, "first_layer_to_nearest_ceramic_atom": {"Fe–Ta": {"least_angstrom": 2.48, "mean_angstrom": 2.59, "film_atoms": 9, "film_atoms_near_the_least": 9, "near_means_within_angstrom": 0.35}, "Fe–C": {"least_angstrom": 3.55, "mean_angstrom": 3.72, "film_atoms": 9, "film_atoms_near_the_least": 8, "near_means_within_angstrom": 0.35}}, "in_the_top_angstrom_of_a_cell_of_the_bare_face": "1 Ta", "area_angstrom2": 50.0, "film_principal_strains": [0.0114, -0.0462], "angle_as_laid_between_film_shortest_in_plane_bond_and_face_shortest_repeat_degrees": 13.9, "k_mesh": [4, 3, 1], "crystals": ["Ta₂C is indexed in P-3m1, with a = 3.103 Å, c = 4.933 Å, as DFT relaxed it. It started from the Crystallography Open Database's entry 8101059, which PET-MAD relaxed first."], "structure_relaxed_by_PET_MAD": {"cell_angstrom": [[-3.103, -5.374, 0.0], [7.757, -2.687, 0.0], [0.0, 0.0, 26.307]], "elements": ["Ta", "Ta", "Ta", "Ta", "Ta", "Ta", "C", "C", "C", "C", "C", "C", "Ta", "Ta", "Ta", "Ta", "Ta", "Ta", "Ta", "Ta", "Ta", "Ta", "Ta", "Ta", "C", "C", "C", "C", "C", "C", "Ta", "Ta", "Ta", "Ta", "Ta", "Ta", "Fe", "Fe", "Fe", "Fe", "Fe", "Fe", "Fe", "Fe", "Fe", "Fe", "Fe", "Fe", "Fe", "Fe", "Fe", "Fe", "Fe", "Fe", "Fe", "Fe", "Fe", "Fe", "Fe", "Fe", "Fe", "Fe", "Fe", "Fe", "Fe", "Fe", "Fe", "Fe", "Fe", "Fe", "Fe", "Fe"], "positions_angstrom": [[1.553, -4.479, 5.5], [-1.55, -4.479, 5.5], [3.104, -1.792, 5.5], [0.001, -1.792, 5.5], [4.656, -4.479, 5.5], [3.104, -7.166, 5.5], [3.104, -5.375, 6.71], [0.001, -5.375, 6.71], [4.655, -2.688, 6.71], [1.552, -2.688, 6.71], [-1.551, -2.688, 6.71], [0.001, -0.0, 6.71], [0.0, -3.583, 7.956], [4.654, -6.27, 7.956], [1.551, -0.896, 7.956], [6.206, -3.583, 7.956], [3.103, -3.583, 7.956], [1.551, -6.27, 7.956], [1.561, -4.476, 10.394], [-1.552, -4.471, 10.369], [3.1, -1.795, 10.398], [0.008, -1.788, 10.378], [4.65, -4.47, 10.401], [3.1, -7.15, 10.39], [3.117, -5.364, 11.655], [-0.013, -5.384, 11.632], [4.647, -2.682, 11.641], [1.563, -2.692, 11.657], [6.22, -5.365, 11.63], [4.658, -8.041, 11.602], [-0.01, -3.608, 12.872], [4.693, -6.268, 12.929], [1.507, -0.879, 12.904], [6.226, -3.554, 12.862], [3.114, -3.578, 12.994], [1.553, -6.256, 12.891], [3.446, -5.844, 15.057], [2.478, -9.96, 15.028], [4.332, -8.185, 15.096], [6.414, -7.009, 14.95], [5.022, -10.543, 15.058], [7.257, -9.412, 14.999], [8.914, -7.613, 15.06], [7.78, -11.593, 15.454], [1.896, -7.624, 14.986], [2.546, -5.012, 17.024], [1.586, -8.982, 16.984], [3.201, -7.318, 16.919], [5.215, -5.998, 16.876], [3.915, -9.745, 16.911], [5.964, -8.354, 16.86], [7.704, -6.751, 16.895], [6.428, -10.629, 16.943], [8.52, -9.243, 16.934], [3.69, -6.094, 18.788], [2.483, -9.976, 18.788], [4.379, -8.483, 18.788], [6.276, -6.99, 18.788], [5.069, -10.871, 18.788], [6.965, -9.378, 18.788], [8.861, -7.886, 18.788], [7.654, -11.767, 18.788], [1.794, -7.587, 18.788], [2.397, -5.646, 20.807], [1.19, -9.528, 20.807], [3.086, -8.035, 20.807], [4.983, -6.542, 20.807], [3.776, -10.424, 20.807], [5.672, -8.931, 20.807], [7.568, -7.438, 20.807], [6.362, -11.319, 20.807], [8.258, -9.826, 20.807]]}, "structure_relaxed_by_DFT": {"cell_angstrom": [[-3.103, -5.374, 0.0], [7.757, -2.687, 0.0], [0.0, 0.0, 26.307]], "elements": ["Ta", "Ta", "Ta", "Ta", "Ta", "Ta", "C", "C", "C", "C", "C", "C", "Ta", "Ta", "Ta", "Ta", "Ta", "Ta", "Ta", "Ta", "Ta", "Ta", "Ta", "Ta", "C", "C", "C", "C", "C", "C", "Ta", "Ta", "Ta", "Ta", "Ta", "Ta", "Fe", "Fe", "Fe", "Fe", "Fe", "Fe", "Fe", "Fe", "Fe", "Fe", "Fe", "Fe", "Fe", "Fe", "Fe", "Fe", "Fe", "Fe", "Fe", "Fe", "Fe", "Fe", "Fe", "Fe", "Fe", "Fe", "Fe", "Fe", "Fe", "Fe", "Fe", "Fe", "Fe", "Fe", "Fe", "Fe"], "positions_angstrom": [[1.553, -4.479, 5.5], [-1.55, -4.479, 5.5], [3.104, -1.792, 5.5], [0.001, -1.792, 5.5], [4.656, -4.479, 5.5], [3.104, -7.166, 5.5], [3.104, -5.375, 6.71], [0.001, -5.375, 6.71], [4.655, -2.688, 6.71], [1.552, -2.688, 6.71], [-1.551, -2.688, 6.71], [0.001, -0.0, 6.71], [0.0, -3.583, 7.956], [4.654, -6.27, 7.956], [1.551, -0.896, 7.956], [6.206, -3.583, 7.956], [3.103, -3.583, 7.956], [1.551, -6.27, 7.956], [1.564, -4.485, 10.426], [-1.545, -4.48, 10.404], [3.103, -1.802, 10.431], [0.009, -1.798, 10.409], [4.655, -4.478, 10.429], [3.105, -7.162, 10.418], [3.116, -5.378, 11.674], [-0.005, -5.388, 11.641], [4.651, -2.685, 11.654], [1.553, -2.695, 11.671], [6.222, -5.367, 11.638], [4.655, -8.06, 11.62], [-0.009, -3.615, 12.893], [4.701, -6.284, 12.906], [1.514, -0.881, 12.906], [6.217, -3.559, 12.882], [3.107, -3.588, 12.968], [1.547, -6.268, 12.9], [3.628, -5.958, 15.189], [2.497, -9.961, 15.16], [4.442, -8.336, 15.151], [6.374, -6.886, 15.132], [5.21, -10.614, 15.169], [7.219, -9.25, 15.191], [8.972, -7.632, 15.157], [7.748, -11.627, 15.445], [1.876, -7.553, 15.167], [2.478, -5.512, 17.284], [1.312, -9.414, 17.328], [3.183, -7.901, 17.256], [5.08, -6.421, 17.24], [3.863, -10.285, 17.26], [5.762, -8.784, 17.242], [7.652, -7.294, 17.253], [6.423, -11.162, 17.325], [8.359, -9.686, 17.29], [3.782, -5.956, 19.333], [2.576, -9.838, 19.333], [4.472, -8.345, 19.333], [6.368, -6.852, 19.333], [5.161, -10.734, 19.333], [7.058, -9.241, 19.333], [8.954, -7.748, 19.333], [7.747, -11.629, 19.333], [1.886, -7.449, 19.333], [2.49, -5.509, 21.351], [1.283, -9.39, 21.351], [3.179, -7.897, 21.351], [5.075, -6.404, 21.351], [3.869, -10.286, 21.351], [5.765, -8.793, 21.351], [7.661, -7.3, 21.351], [6.454, -11.182, 21.351], [8.35, -9.689, 21.351]]}, "run_times": ["search of a film's placings with PET-MAD (72 atoms): 84 s on 16 vCPUs (AMD EPYC).", "r²SCAN+rVV10 relaxation of a slab, 5 runs (36 to 72 atoms): 118 to 2,374 s each on 16 vCPUs (Intel Xeon)."]}